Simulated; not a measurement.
{"formula": "SrAgAsO4", "space_group": "Cmcm", "property": "point defect", "of": {"defect": "F on O's site", "site": ["O", "8f", 0, 0.2521, 0.5593]}, "method": {"name": "HSE06 supercell at one k-point, with the atoms held where r²SCAN left them after a search in PBEsol, and corrected for its size", "program": "VASP 6.6.1, with our DFT code for the band gap and the permittivities, and pydefect 0.10.1 for the correction"}, "notes": ["Charges from +1 to −1 were calculated, in a supercell of 84 atoms whose images lie 9.7 Å apart. There, at one mean-value k-point, away from Γ, VASP relaxed twelve defect structures with PBEsol, and then, with r²SCAN, the best at each charge that the defect held. A relaxation stops, often at its first step in the second functional, once it is predicted to gain under 4 meV more in the first or 8 meV in the second, and that gain is counted. One that runs out of steps may have up to 50 meV left. The size correction (after Kumagai and Oba) uses a static permittivity of 7.4 to 13.7 by axis. Of two sites it is on the one that is lowest at a charge of +1, by 0.16 eV in PBEsol. Its other charges were started only there, and on another site its levels may differ.", "Only the nearest neighbours are listed, so longer bonds may be left out.", "The remaining notes are on the crystal's structure and ground state.", "r²SCAN puts Cu's and Ag's filled d levels too high, so such a compound's gap is typically 0.8 to 1.5 eV too narrow, and can close."], "caution": "Some of these results are doubtful; see the notes after them.", "values": {"host_band_gap_eV": 3.12, "stable_charges": [1, -1], "transition_levels": [{"charges": "+1/-1", "above_valence_band_eV": 2.01, "below_conduction_band_eV": 1.12}]}, "structure": {"cell": {"a": 6.1, "b": 9.677, "c": 7.206}, "sites": [["Ag", "4c", 0, 0.3146, 0.25], ["Sr", "4a", 0, 0, 0], ["As", "4c", 0, 0.647, 0.25], ["O", "8f", 0, 0.2521, 0.5593], ["O", "8g", 0.2231, 0.541, 0.25]], "relaxed_in": "r²SCAN", "starting_structure": "a calculated one, made by putting other elements into a structure from the Materials Project or the Crystallography Open Database and relaxing it with the learned potential PET-OMat"}, "ground_state": {"method": "r²SCAN", "program": "our DFT code", "energy_above_hull_meV_per_atom": 37, "magnetic_order": "none"}, "notes_on_the_results": {"notes": ["VASP then ran HSE06 on four of the defect's structures and on the perfect cell, with the atoms held. Those are the states that were stable in r²SCAN or might become so, and the hybrid hasn't tested any other charge. The valence-band top is the perfect cell's highest level, moved by r²SCAN's step from its k-point to the true top, and the gap of 3.1 eV is HSE06's by our DFT code.", "As the Fermi level rises through the gap, the defect's charge goes from +1 to −1. (+1/−1) lies 2.01 eV above the valence-band top and 1.12 eV below the conduction-band bottom. It takes more than one electron at once (negative U), and there the charge 0 lies 0.85 eV higher.", "Counting from the valence-band top, the study from r²SCAN's energies, in the same gap, has (+1/−1) at 1.76 eV.", "At a charge of +1, it has 1 As at 1.77 Å and 1 Sr at 2.59 Å, where O had 1 As at 1.69 Å, 1 Ag at 2.31 Å and 1 Sr at 2.48 Å (of which 1 Ag is now 2.74 Å away). At a charge of −1, it has 1 Ag at 2.10 Å and 1 Sr at 2.41 Å, where O had 1 As at 1.69 Å, 1 Ag at 2.31 Å and 1 Sr at 2.48 Å (of which 1 As is now 3.26 Å away), and lies 1.0 Å off the site, and one O atom has moved 1.2 Å towards the defect's site.", "HSE06 often makes so wide a gap too narrow, by a few tenths of an eV or, in the widest, by over 2 eV, so levels may lie further from one edge or both than is given, and one just inside the true gap may be missed."], "on_the_method": {"known_error": "Twenty donors' levels were 0.13 eV from measured ones on average, but the eight deeper than 0.1 eV were 0.3 off and the worst 1.2."}}, "run_times": {"this_property": ["Our DFT code, r²SCAN single point (14 atoms, 48 k-points): 7 s on 4 vCPUs (Intel Xeon).", "Our DFT code, HSE06 single point with band energies (14 atoms, 48 k-points, bands at 3 k-points): 52 s on 16 vCPUs (AMD EPYC).", "Our DFT code, r²SCAN single point with band energies (14 atoms, 90 k-points, bands at 4 k-points): 12 s on 4 vCPUs (Intel Xeon).", "Our DFT code, r²SCAN DFPT Γ-point phonons, permittivity and Born charges with their ground state (14 atoms, 72 k-points, further k-points of its own for the field's response): 6.0 min on 4 vCPUs (AMD EPYC 7R43).", "pydefect, finite-size charge corrections, 17 runs: 2 to 4 s each on 4 vCPUs, summing to 46 s.", "Its runs, timed or not, include those on the perfect crystal, and the semilocal search for the defect's structures."]}}